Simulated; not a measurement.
{"film": "amorphous Ga–Zn oxide (Ga:Zn = 1:1)", "defect": "an oxygen vacancy", "method": "Plane-wave PAW DFT in VASP 6.6.1, with the potentials In_d, Ga_d_GW, Zn, O and H, at 450 eV, in a periodic amorphous cell of about 72 metal atoms, made self-consistent at the one k-point (¼, ¼, ¼). Each run begins with a rough one in PBEsol, which in a charged cell gives a BRMIX warning, as it starts from neutral atoms. Every run is a single point at a structure that r²SCAN relaxed in our DFT code, in a cell that a learned potential had quenched. A defect's structure is a minimum from a search about one site. It needn't be the lowest there, nor its charge the stable one. The cell has one defect for about 100 O, and a uniform background cancels any charge. Its O are matched to the perfect film's by the least movement, which also names any vacant site, and a distance from the defect is from the nearest of that site and its H. r²SCAN and LAK are meta-GGAs, and HSE06 is a screened hybrid. A shift is a core electron's binding energy, as XPS sees it, less its element's mean in the perfect cell. An initial-state shift has no hole, and is that of the depth of r²SCAN's 1s level, for the metals too. A shift with the hole comes from the cost in total energy of taking an electron from one atom's O 1s, In 3d, Ga 2p or Zn 2p shell and out of the cell, while the valence electrons relax, without spin, and the atoms and the other core electrons are held. That cost less the 1s level's depth is set against its mean over eight O, or two atoms of that metal, drawn at random from the perfect cell, and the difference is added to the initial-state shift. A defect's cell is aligned with the perfect one on the levels of the half of the atoms that lie furthest from the defect. The atoms described are any hydroxyl's O, the nearest metal to any H on metal and, where electrons are trapped, the nearby metal or pair of metals whose spheres gain most s electrons in r²SCAN. Beside an H, those must also match the metals that hold the electrons in our DFT code. If that leaves no O or no metal, the most changed one is added, which is that within 4 Å whose 1s level the defect moves most, up or down. In, Ga and Zn count as bonded to O within 2.65, 2.35 and 2.5 Å, and to H within 2.45, 2.2 and 2.25, and H to O within 1.3.", "film's_making": "The film is modelled by 8 cubic, periodic and stoichiometric cells of 162 atoms, with no surface and no hydrogen of their own. A learned potential cooled each from a melt, at 10 K/ps from 1,900 to 700 K, at no pressure. r²SCAN relaxed the cells to zero pressure, though a cube keeps a shear stress of about 1 GPa, and aged them: it put a vacancy (neutral, and +2) or a proton at each O, or a hydride beside each metal atom, relaxed, undid that and relaxed again, and kept any form that was over 0.04 eV lower with no O–O or metal–metal bond. A wider search can still find lower ones. A sputtered or ALD film isn't made so, and its structure may differ.", "known_errors": "An initial-state shift can have the wrong sign beside a defect: in our first 450 or so defects, r²SCAN's hole added 0.4 to 1.0 eV at a hydroxyl, and took 0.3 to 1.0 eV from a metal with trapped electrons, 0.2 ± 0.1 from a hydride's metal and 0.1 ± 0.2 from an O beside a vacancy. Beside a charged defect that was alone, with no free carriers, the shifts would be roughly 0.2 eV higher for each positive charge and lower for each negative one, which can be 100% of them, and that isn't added. The few drawn atoms leave the zero of the shifts with a hole unsure by about 0.04 eV, or 8% of a shift of 0.5 eV. In five defects' cells, a cutoff of 600 eV or four k-points moved r²SCAN's shifts by at most 0.01 eV, or 2% of their mean size. Between gases, such shifts were within about 5% of those of PySCF with all electrons, though each metal had only two or three gases. No larger cell was tried, and no second code has repeated a film.", "lab_check": "Against hydroxyls' measured O 1s shifts in eight crystalline hydroxides and oxyhydroxides, r²SCAN's were 14% (0.16 eV) off on average, mostly too small, which passes our bar of 25%. LAK's and HSE06's were 12% off. In amorphous InGaZnO₄, ZnGa₂O₄ and ZnAl₂O₄, seven separations of O 1s from a metal's line, less the same in that metal's own oxide, were 92% (0.23 eV) off in r²SCAN, which misses that bar, though the sources themselves scatter by 0.1 to 0.3 eV. The shifts of metal–metal bonds in GaSe and InSe had the right sign and were 33% too small, but are too few for a test. No shift at a vacancy or a hydride was checked.", "series": "XPS shifts: oxygen vacancies in amorphous Ga–Zn oxide (Ga:Zn = 1:1)", "cell": {"name": "cell 5, site 101", "atoms_with_no_defect": "Ga36 Zn36 O90", "side_Å": 12.7, "film's_density_g/cm³": 5.17}, "charge": "0", "metals_about_the_vacant_site_in_the_perfect_film": "Ga2Zn", "atoms_within_4_Å_of_the_defect_or_described_below,_by_their_numbers_in_this_cell,_xyz_in_Å": "the vacant site: 0.00 0.00 0.00; Ga 26: 0.17 0.82 1.46; Zn 70: 0.71 -1.46 0.98; O 81: -1.39 -0.71 -2.15; O 156: -0.95 2.38 1.15; O 119: -2.82 0.49 0.15; Ga 35: -2.33 0.81 -1.58; O 93: 1.04 1.06 -2.65; Ga 23: 0.24 -0.65 -2.96; O 135: 1.77 1.67 1.91; O 114: -0.79 0.49 3.04; O 120: 1.64 -2.99 0.54; O 96: 1.18 3.35 -0.46; Ga 18: -2.75 1.89 1.32; O 149: -1.69 2.53 -1.91; O 131: 1.38 -2.03 -2.74; Zn 63: 0.35 3.02 -2.12; O 75: -0.29 -2.47 2.86; Zn 43: 2.74 2.60 0.44; Zn 71: 3.02 0.81 -2.36", "about_this_form": ["The film doesn't go back once this defect is undone, so its changes include a lasting rearrangement."], "atoms": [{"line": "O 1s of atom 93", "is": "the most changed O within 4 Å", "neighbours_(and_how_many_O_each_metal_has)": "Ga at 1.92 Å (4 O), Zn at 2.00 Å (4 O), Zn at 2.01 Å (4 O), Zn at 2.15 Å (4 O)", "from_the_defect_Å": 3.04, "in_the_perfect_film": "Zn at 1.90 Å (5 O), Zn at 1.94 Å (4 O), Zn at 1.95 Å (4 O)", "moved_from_there_Å": 0.23, "initial-state_shift_in_r²SCAN_eV": 0.6, "of_which_the_change_from_the_perfect_film_eV": 1.11, "shift_with_the_hole_eV": {"r²SCAN": 0.34, "LAK": 0.33, "HSE06": 0.37}}, {"line": "Zn 2p of atom 70", "is": "a metal with a share of the trapped electrons", "neighbours": "O at 1.85 and 2.36 Å; nearest metal Ga at 2.39 Å", "from_the_defect_Å": 1.89, "in_the_perfect_film": "O at 1.90, 1.91 and 1.94 Å; nearest metal Zn at 2.83 Å", "moved_from_there_Å": 1.2, "s_electrons_gained_in_r²SCAN": 0.16, "initial-state_shift_in_r²SCAN_eV": 1.33, "of_which_the_change_from_the_perfect_film_eV": 0.57, "shift_with_the_hole_eV": {"r²SCAN": 0.78, "LAK": 0.75, "HSE06": 0.73}}, {"line": "Ga 2p of atom 26", "is": "a metal with a share of the trapped electrons", "neighbours": "O at 1.87, 1.88 and 1.95 Å; nearest metal Zn at 2.39 Å", "from_the_defect_Å": 1.68, "in_the_perfect_film": "O at 1.82, 1.82, 1.84 and 1.89 Å; nearest metal Ga at 3.03 Å", "moved_from_there_Å": 0.25, "s_electrons_gained_in_r²SCAN": 0.09, "initial-state_shift_in_r²SCAN_eV": -0.01, "of_which_the_change_from_the_perfect_film_eV": -0.06, "shift_with_the_hole_eV": {"r²SCAN": -0.42, "LAK": -0.41, "HSE06": -0.47}}], "other_atoms_within_4_Å": {"columns": "the atom (and its neighbours), its distance from the defect in Å, its initial-state shift in r²SCAN, and the change in that from the perfect film, in eV", "rows": ["O 81 (Ga3) 2.66 0.78 0.03", "O 156 (Ga3) 2.81 0.21 -0.14", "O 119 (Ga2Zn) 2.87 -0.10 0.17", "Ga 35 (4 O) 2.93 0.49 0.07", "Ga 23 (4 O) 3.05 0.25 0.14", "O 135 (Ga2Zn) 3.10 -0.29 -0.40", "O 114 (Ga2Zn) 3.18 -0.40 -0.26", "O 120 (GaZn2) 3.45 -0.15 0.14", "O 96 (GaZn2) 3.58 -0.57 0.04", "Ga 18 (4 O) 3.59 -0.15 0.03", "O 149 (GaZn3) 3.59 0.78 0.18", "O 131 (Ga2Zn) 3.68 0.13 -0.09", "Zn 63 (4 O) 3.71 0.23 0.49", "O 75 (GaZn3, was GaZn2) 3.79 0.34 0.41", "Zn 43 (4 O) 3.80 -0.46 -0.10", "Zn 71 (4 O) 3.92 0.12 0.35"]}, "initial-state_shifts_in_r²SCAN_of_the_cell's_89_O": {"mean_change_from_the_perfect_film_of_the_11_within_4_Å_eV": 0.11, "greatest_eV": {"here": 1.13, "at_the_same_sites_in_the_perfect_film": 1.25}, "number_over_+0.8_eV": {"here": 3, "at_the_same_sites_in_the_perfect_film": 1}}, "mean_seconds_for_one_hole_on_16_vCPUs,_with_the_last_two_starting_from_r²SCAN's_orbitals": {"the start in PBEsol": 293, "r²SCAN": 345, "LAK": 372, "HSE06": 3398}, "run_times": ["r²SCAN ground state, with core levels and field gradients, in VASP, 2 runs (161 to 162 atoms): 550 to 818 s each on 16 vCPUs (AMD EPYC, Intel Xeon).", "single points with a core hole in r²SCAN, then LAK, then HSE06, in VASP, 3 runs (161 atoms): 4,355 to 4,510 s each on 16 vCPUs (AMD EPYC).", "LAK ground state, with core levels and field gradients, in VASP (161 atoms): 467 s on 16 vCPUs (Intel Xeon).", "HSE06 ground state, with core levels and field gradients, in VASP (161 atoms): 2,859 s on 16 vCPUs (Intel Xeon)."]}